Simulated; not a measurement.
{"title": "Ge dissolved in MoSi₂", "series": ["Ge in silicides, between the sites", "Ge in silicides, on a metal's site", "Ge in silicides, on a non-metal's site", "Guests in MoSi₂, between the sites", "Guests in MoSi₂, on the Mo site", "Guests in MoSi₂, on the Si site"], "method": "Plane-wave PAW DFT in our DFT code, in a neutral periodic cell of the ideal crystal, of fixed size, at 0 K, with no zero-point energy or spin–orbit coupling. The learned potential PET-OMat-S 1.0 proposed starting structures, and gives none of the values. r²SCAN relaxed them with quicker settings: a 2×2×2 k-mesh, a smearing of 0.2 eV, coarser grids, larger cores for a host's late metals, and plane waves that fade out around 390 eV. r²SCAN's energies are single points at those structures, on a 5×5×5 mesh (interpolated from a coarser one) with that cutoff at 450 eV and a search for lower electronic and magnetic states, and are extrapolated from a smearing of 0.1 eV to none. PBEsol, RPBE and optB86b-vdW gave single points on the coarse mesh, with spin only where r²SCAN has moments and with those structures stretched to each one's own lattice, and take r²SCAN's correction for the mesh.", "definitions": "A solution energy is that of putting one guest atom in the crystal, and is positive where that costs energy. The guest comes from diamond-cubic Ge. A removed host atom goes to a reservoir at either of two limits. Each is where the host meets that pure element (body-centred cubic Mo; diamond-cubic Si) or, if that comes first, where the other element's vacancies cost nothing. Each method has its own limits, which are named as in r²SCAN. These are outer bounds, which ignore antisites, the host's other compounds and any that the guest would form. A relaxation volume is by how much the defect would swell the crystal at a fixed shape (which the bulk modulus also assumes), from the cell's pressure. The strain energy is roughly what that swelling would take off the solution energy, and hasn't been taken off. A route's highest saddle includes the making of any vacancy, and so is its activation energy in equilibrium, along its easiest direction. Routes and sites that aren't listed aren't compared, and may be lower.", "known_errors": "These solution energies haven't been checked against measurements. Interstitials' barriers in compounds haven't been checked against measurements. In compounds, activation energies were on average 51% off the measured ones, and 9 of 10 were too high. That misses our mark for the values. In tests, a final mesh 1.6 times as dense moved 9 solution energies by 0.03 eV on average (0.9% of their size, and 0.06 eV at most). Cells of twice the size moved 15 solution energies by 0.05 eV on average (1.4% of their size, and 0.19 eV at most). VASP in our DFT code's place moved 9 solution energies by 0.01 eV on average (0.3% of their size, and 0.03 eV at most).", "doubts": ["Some of these results are doubtful; see the notes after them."], "host": {"name": "MoSi₂", "structure": "tetragonal MoSi₂ type", "space_group": "I4/mmm (139)", "r²SCAN lattice constants, Å": [3.202, 3.202, 7.819], "r²SCAN bulk modulus, GPa": 219, "supercell": "192 sites, at least 15.01 Å from their images", "formation energy, eV per atom": {"r²SCAN": -0.47, "PBEsol": -0.6, "RPBE": -0.46, "optB86b-vdW": -0.46}, "r²SCAN mean Bader charges, e": {"Mo": 0.15, "Si": -0.08}, "r²SCAN chemical potentials, in eV from the pure elements'": {"Mo-rich": {"Mo": 0.0, "Si": -0.71}, "Si-rich": {"Mo": -1.41, "Si": 0.0}}}, "sites": {"on the Mo site": {"solution energy, eV": {"against pure Mo": {"r²SCAN": 6.28, "PBEsol": 5.51, "RPBE": 5.48, "optB86b-vdW": 5.44}, "Mo-rich": {"r²SCAN": 6.28, "PBEsol": 5.51, "RPBE": 5.48, "optB86b-vdW": 5.44}, "Si-rich": {"r²SCAN": 4.87, "PBEsol": 3.71, "RPBE": 4.1, "optB86b-vdW": 4.06}}, "agreement": "r²SCAN, PBEsol, RPBE and optB86b-vdW put its value against pure Mo from 5.44 to 6.28 eV, a spread of 13% of r²SCAN's value.", "in r²SCAN": {"guest's nearest atoms' distances, Å": {"Si": [2.69, 2.69, 2.7, 2.7, 2.72, 2.72, 2.73, 2.73, 2.75, 2.76], "Mo": [3.14, 3.16, 3.23, 3.24]}, "guest's Bader charge, e": -0.05, "guest's Bader volume, Å³": 15.1, "guest's moment, μB": 0.0, "relaxation volume, Å³": 6.8, "those distances in the perfect crystal, Å": {"Si": [2.6, 2.6, 2.6, 2.6, 2.6, 2.6, 2.6, 2.6, 2.62, 2.62], "Mo": [3.2, 3.2, 3.2, 3.2]}, "guest's distance from the site, Å": 0.05, "largest move of a host atom, Å": 0.14, "strain energy of the fixed cell, eV": 0.01, "atoms around the guest (x y z from it, Å)": "Si -1.67 -1.65 1.31; Si -1.67 -1.65 -1.31; Si 0.03 0.04 2.70; Si 0.03 0.04 -2.70; Si 1.73 -1.64 1.30; Si 1.73 -1.64 -1.30; Si -1.66 1.74 1.30; Si -1.66 1.74 -1.30; Si 1.71 1.73 -1.29; Si 1.71 1.73 1.29; Mo 0.03 -3.14 0.00; Mo -3.16 0.04 0.00; Mo 3.23 0.04 0.00; Mo 0.03 3.24 0.00"}}, "on the Si site": {"solution energy, eV": {"against pure Si": {"r²SCAN": 0.71, "PBEsol": 0.67, "RPBE": 0.7, "optB86b-vdW": 0.6}, "Mo-rich": {"r²SCAN": 0.0, "PBEsol": -0.23, "RPBE": 0.01, "optB86b-vdW": -0.09}, "Si-rich": {"r²SCAN": 0.71, "PBEsol": 0.67, "RPBE": 0.7, "optB86b-vdW": 0.6}}, "agreement": "r²SCAN, PBEsol, RPBE and optB86b-vdW put its value against pure Si from 0.60 to 0.71 eV, a spread of 15% of r²SCAN's value.", "in r²SCAN": {"guest's nearest atoms' distances, Å": {"Si": [2.61, 2.65, 2.65, 2.65, 2.65, 3.2, 3.2, 3.2, 3.2], "Mo": [2.63, 2.63, 2.63, 2.63, 2.63]}, "guest's Bader charge, e": -0.2, "guest's Bader volume, Å³": 13.8, "guest's moment, μB": 0.0, "relaxation volume, Å³": 2.5, "those distances in the perfect crystal, Å": {"Si": [2.58, 2.63, 2.63, 2.63, 2.63, 3.2, 3.2, 3.2, 3.2], "Mo": [2.6, 2.6, 2.6, 2.6, 2.62]}, "guest's distance from the site, Å": 0.01, "largest move of a host atom, Å": 0.03, "strain energy of the fixed cell, eV": 0.0, "atoms around the guest (x y z from it, Å)": "Si 0.00 0.00 -2.61; Mo 1.61 1.61 -1.31; Mo 0.00 0.00 2.63; Mo 1.61 -1.61 -1.31; Mo -1.61 1.61 -1.31; Mo -1.61 -1.61 -1.31; Si 1.62 1.62 1.33; Si 1.62 -1.62 1.33; Si -1.62 -1.62 1.33; Si -1.62 1.62 1.33; Si 0.00 3.20 -0.02; Si 3.20 0.00 -0.02; Si -3.20 0.00 -0.02; Si 0.00 -3.20 -0.02"}}, "added, as an interstitial": {"solution energy, eV": {"r²SCAN": 6.11, "PBEsol": 5.86, "RPBE": 5.79, "optB86b-vdW": 5.69}, "agreement": "r²SCAN, PBEsol, RPBE and optB86b-vdW put it from 5.69 to 6.11 eV, a spread of 7% of r²SCAN's value.", "in r²SCAN": {"form": "The guest is on a site of Si, 0.07 Å from its centre. An atom of Si (3.7 Å from the guest) lies off the sites, 2.18 Å from an atom of Si.", "guest's nearest atoms' distances, Å": {"Si": [2.53, 2.6, 2.63, 2.67, 2.71, 3.17, 3.18, 3.27], "Mo": [2.57, 2.63, 2.63, 2.66, 2.68]}, "guest's moment, μB": 0.0, "relaxation volume, Å³": 21.3, "atoms around the guest (x y z from it, Å)": "Si -1.68 -1.21 1.45; Mo 1.57 1.58 -1.29; Si -0.05 -0.03 -2.60; Mo -1.67 1.57 -1.28; Mo 1.60 -1.62 -1.31; Si 1.58 1.61 1.36; Mo -1.67 -1.64 -1.26; Si 1.62 -1.60 1.39; Mo -0.02 0.00 2.68; Si -1.67 1.64 1.36; Si -0.04 3.17 0.01; Si 3.18 -0.02 0.00; Si 0.43 -3.24 -0.04; Si -3.31 0.01 -0.02", "strain energy of the fixed cell, eV": 0.12}}}, "notes_on_the_results": {"doubts": ["With the quicker settings r²SCAN also found a structure 0.13 eV under the lowest interstitial, in which the defect has come apart or disordered the host. It isn't counted.", "The route as an interstitial has doubts, which its own record lists.", "The route by Si vacancies has doubts, which its own record lists."]}, "run_times": ["r²SCAN relaxation of the perfect supercell, in our DFT code (192 atoms): 129 s on 16 vCPUs (AMD EPYC).", "r²SCAN single points at the full cutoff, on the fine mesh with a search for lower electronic states, and on the coarse mesh, in our DFT code, 7 runs (192 to 193 atoms): 718 to 2,625 s each on 32 vCPUs (AMD EPYC, Intel Xeon).", "single points in PBEsol, RPBE, optB86b-vdW, in our DFT code, 4 runs (192 to 193 atoms): 216 to 4,685 s each on 8 vCPUs (AMD EPYC, Intel Xeon).", "relaxations of a reference crystal or molecule in each functional, in our DFT code, 8 runs (1 to 8 atoms): 5 to 59 s each on 8 vCPUs (AMD EPYC).", "a search for single sites' forms with the learned potential PET-OMat-S 1.0, which only proposes structures, 2 runs (192 atoms): 49 to 75 s each on 4 vCPUs (AMD EPYC).", "r²SCAN relaxations of one site, in our DFT code, 2 runs (192 atoms): 114 to 175 s each on 8 vCPUs (AMD EPYC).", "a search for forms and paths with the learned potential PET-OMat-S 1.0, which only proposes structures (193 atoms): 697 s on 8 vCPUs (Intel Xeon).", "a stretch of the search for the lowest path, which is many r²SCAN relaxations and elastic bands, in our DFT code, 5 runs (193 atoms): 2,694 to 3,616 s each on 16 vCPUs (AMD EPYC, AMD EPYC 9755, Intel Xeon)."]}